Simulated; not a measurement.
{"formula": "MgRuCuZn", "space_group": "Pmmm", "property": "Mössbauer parameters", "of": {"nucleus": "99Ru"}, "method": {"name": "r²SCAN", "program": "dft", "known_error": "In our tests its isomer shifts missed 11 measured ones by 0.06 mm/s on average, of a range of 1.9."}, "notes": ["The parameters are for atoms at rest. Velocities are for the γ ray of 89.4 keV. The coupling is eQVzz, for the excited level's tabulated quadrupole moment Q of +231 mb (Stone, IAEA, INDC(NDS)-0833, 2021).", "The isomer shift is against Ru metal, from the density at the nucleus by a straight line that is fitted to the measured shifts of 11 sites. Four of those are complex ions, which we calculated in salts of our own choice. We haven't compared this nucleus's calculated couplings with measured ones.", "Where the asymmetry is near 1, the signs and Vzz's axis say little."], "values": {"sites": {"Ru": {"isomer_shift_mm_per_s": -0.58, "quadrupole_coupling_mm_per_s": 0.12, "Vzz_1e21_V_per_m2": 1.53, "asymmetry": 0.85, "Vzz_axis": "along a"}}}, "structure": {"cell": {"a": 3.388, "b": 3.979, "c": 4.062}, "sites": [["Mg", "1a", 0, 0, 0], ["Ru", "1d", 0.5, 0, 0.5], ["Cu", "1f", 0.5, 0.5, 0], ["Zn", "1g", 0, 0.5, 0.5]], "relaxed_in": "r²SCAN", "starting_structure": "a calculated one from the Alexandria database"}, "ground_state": {"method": "r²SCAN", "program": "dft", "energy_above_hull_meV_per_atom": 70, "magnetic_order": "none"}, "notes_on_the_results": {"notes": ["By Löwdin's projections, Ru's d orbitals hold 8.08 electrons, and dxy + dx²−y² − (dxz + dyz)/2 − dz² is +0.12, with z along the axis of Vzz. These counts move charge from anions to cations, so they compare only between sites with like neighbours, and to about 0.03 electron. A positive imbalance makes Vzz more positive, but uneven p orbitals, which aren't counted, often outweigh it."]}, "run_times": {"this_property": ["r²SCAN single point with electric field gradients, 2 runs (4 atoms): 22 s (6,720 k-points) and 26 s (18,240 k-points) on 16 vCPUs (Intel Xeon).", "r²SCAN single point (4 atoms, 3,696 k-points): 70 s on 4 vCPUs (Intel Xeon).", "Together these used 17 vCPU-minutes."]}}